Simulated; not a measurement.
{"material": "amorphous SiO₂/largely crystalline HfO₂ with an oxide layer of 50% Nb and 50% Sn", "family": "dipole layers between amorphous silica and largely crystalline hafnia", "design": {"dopant": "Sn", "codopant": "Nb", "share": 50}, "added_cations_1e14_per_cm2": {"Nb": 3.63, "Sn": 3.63}, "method": "Learned potentials made this structure. NEP89 quenched the two films, and PET-MAD relaxed them, and then, with every mass set to 25 u, melted the middle of the stack at 5000 K, held it at 3200 K for 4.5 ps, cooled it to 1400 K in 9 ps and then to 100 K, and relaxed it. r²SCAN at 500 eV (PAW, Γ point, dipole correction) then relaxed it for up to 12 steps, towards 0.12 eV/Å. Atoms tagged 0 stayed where the potentials put them, and those tagged 2 moved as one body. The undoped stacks' and crystalline oxides' values were calculated beforehand in the DFT code, with the same PAW files. A threshold shift is the vacuum step of a blank, which is the same stack with a layer of HfO₂, less this stack's.", "check_against_measurements": "This method missed its check: for six elements, differences between mean shifts were 0.32 V off, where 0.25 was allowed and predicting no change gives 0.44. That supports a large change's direction, and not its size. The other quantities are unchecked. No measured shift was compared for Nb. No measured shift was compared for Sn.", "limits": "There is no silicon channel, gate metal or fixed charge, and the layer was put at the interface by hand. The potentials have no explicit long-range electrostatics. PET-MAD's energies favour large dipoles more than r²SCAN's do, so it probably exaggerates differences between layers. The slab's free faces can set its gap. The melt's height is fixed by an assumed volume for each oxide, which the added thickness mostly repeats.", "note": "This is one small glass. Its step scatters from glass to glass by 0.6 to 1.2 V, depending on the layer, so only the mean of many is a prediction. A state's shares are as the DFT code divides it among the atoms, and another division would give other shares.", "zero_of_the_shifts": "The blank only adds HfO₂ to HfO₂, which should shift nothing, yet its vacuum step lies 0.26 ± 0.05 V from that of the stack with no layer, for an unknown cause. So the zero of these shifts is unsure by about that much, and those from the blank were mostly more negative than the measured ones. This layer's mean shift is negative from the blank and positive from the stack with no layer, so the calculation doesn't show which way it moves a threshold.", "threshold_shift_of_all_cells_V": {"mean": -0.095, "standard_error": 0.073, "cells": 119, "mean_from_the_stack_with_no_layer": 0.182}, "left_out_of_the_mean_because": "the gap was under 0.2 eV", "r2SCAN": {"vacuum_step_hafnia_less_silica_eV": -1.204, "slab_gap_eV": 0.07, "highest_filled_state_shares": {"Si": 0.0, "O": 0.95, "Hf": 0.04, "Nb": 0.01, "Sn": 0.0}, "lowest_empty_state_shares": {"Si": 0.0, "O": 0.96, "Hf": 0.03, "Nb": 0.01, "Sn": 0.0}, "threshold_shift_V": -0.49, "largest_force_left_eV_per_angstrom": 0.118, "dopants": {"Nb": {"effective_coordination_number": 4.64, "oxygen_bond_angstrom": 1.927, "share_of_its_oxygens_on_Si": 0.18, "share_of_its_oxygens_on_Hf": 0.65}, "Sn": {"effective_coordination_number": 3.98, "oxygen_bond_angstrom": 2.016, "share_of_its_oxygens_on_Si": 0.47, "share_of_its_oxygens_on_Hf": 0.47}}, "Si_O_Si_bridges": 40, "oxygens_on_one_Si": 16, "O_O_bonds": 0}, "structure_from_the_learned_potentials": {"cell_angstrom": [10.5, 10.5, 30.0], "elements": "Si O O O O O Si O O O O O Si Si O Si O O O Si O O O Si O Si Si Si O O Si Si O Si Si Si O O O Si Si O Si O O Si O O O O O Si O Si O O O O Si O Si O Si O O O O O O O O O O O O O O O Hf Hf O O O O O Hf Hf Hf Hf O O O O O O O Hf O Hf Hf O Hf O Hf Hf O O O O O Hf O O O O O O Hf O O O Hf O O Hf Hf O Hf O O Hf O Hf Hf O Hf O O O O O O Hf Hf Nb O O Nb O Sn O O Nb O O O O O O O O O Sn O O Sn Nb O O Sn", "tags": "11011111001111111000010010000111011000100000100000101010101000101110011111122212122121211121221121222221222111211212211212111112221221221112221111111111111111111111111111", "positions_angstrom": [[0.169, 1.691, 11.97], [6.409, 3.799, 16.222], [5.498, 1.942, 8.021], [5.46, 8.804, 11.996], [10.259, 0.276, 12.638], [4.979, 6.584, 10.416], [0.457, 9.425, 13.227], [1.298, 8.874, 11.954], [8.62, 5.064, 6.922], [3.021, 6.167, 8.228], [1.79, 1.95, 12.084], [7.78, 4.357, 11.533], [4.908, 8.219, 10.602], [8.245, 3.547, 12.864], [9.787, 6.061, 11.62], [5.426, 5.784, 14.704], [7.364, 6.985, 11.877], [2.45, 4.68, 6.018], [6.457, 4.384, 8.25], [3.416, 8.642, 6.482], [3.221, 0.674, 7.661], [8.195, 5.928, 9.483], [1.993, 8.897, 7.278], [6.089, 3.212, 7.199], [4.67, 5.391, 18.548], [8.752, 9.887, 7.544], [2.376, 6.126, 6.713], [6.188, 8.374, 8.033], [5.011, 3.895, 6.196], [3.369, 8.685, 10.324], [1.906, 8.048, 10.731], [5.425, 2.763, 13.723], [9.232, 0.253, 6.244], [8.281, 5.866, 11.116], [10.079, 2.523, 16.936], [0.744, 7.982, 7.805], [3.233, 3.182, 8.014], [9.786, 8.64, 7.716], [0.969, 7.924, 9.415], [7.53, 5.58, 8.037], [8.826, 3.444, 6.823], [0.48, 1.343, 7.861], [0.002, 1.269, 6.302], [3.533, 9.895, 5.452], [2.15, 6.534, 11.246], [3.462, 3.5, 6.415], [7.404, 2.807, 6.351], [4.726, 8.61, 7.416], [8.807, 0.345, 8.863], [3.287, 2.171, 5.508], [5.19, 4.365, 13.955], [3.953, 1.818, 8.563], [9.674, 2.774, 12.64], [2.821, 0.724, 6.055], [1.433, 9.915, 14.448], [9.991, 2.781, 5.895], [3.055, 3.897, 10.893], [9.069, 2.975, 8.365], [6.402, 7.826, 12.896], [6.768, 6.92, 7.615], [9.789, 1.638, 8.922], [0.836, 6.633, 6.875], [3.232, 2.4, 11.45], [7.237, 9.408, 7.37], [3.705, 1.544, 10.121], [10.376, 1.784, 10.383], [4.411, 2.305, 12.529], [3.229, 7.18, 5.801], [1.272, 0.677, 5.541], [5.246, 6.866, 13.521], [8.601, 4.623, 14.029], [6.026, 8.767, 9.567], [0.88, 5.298, 20.79], [8.904, 5.815, 20.972], [9.068, 1.73, 20.868], [10.101, 5.365, 24.499], [2.044, 5.371, 24.538], [7.612, 3.623, 22.73], [2.375, 1.726, 18.889], [0.896, 0.116, 24.119], [6.341, 1.239, 17.696], [10.138, 3.615, 22.541], [2.045, 8.865, 24.538], [1.502, 7.057, 18.908], [4.846, 5.377, 24.48], [10.354, 0.074, 20.335], [3.476, 8.87, 23.004], [0.233, 3.51, 20.376], [5.866, 6.859, 17.366], [6.47, 9.7, 19.842], [4.847, 1.876, 24.482], [3.856, 8.74, 20.872], [10.138, 7.117, 22.542], [4.887, 7.122, 22.521], [9.568, 7.403, 18.654], [10.086, 8.924, 16.428], [8.729, 5.373, 23.026], [3.663, 5.343, 20.914], [8.728, 1.873, 23.026], [0.896, 7.118, 24.12], [7.614, 7.125, 22.73], [6.137, 0.125, 24.113], [4.846, 8.874, 24.478], [2.601, 8.881, 19.123], [0.898, 3.617, 24.12], [2.358, 0.117, 22.72], [4.886, 3.62, 22.525], [3.673, 0.113, 19.0], [10.298, 3.914, 16.161], [3.691, 1.987, 20.857], [6.138, 3.624, 24.113], [6.558, 3.622, 18.961], [8.897, 0.11, 18.83], [7.286, 5.375, 24.543], [1.189, 1.689, 20.601], [2.36, 3.62, 22.723], [10.101, 8.873, 24.498], [7.819, 1.986, 19.148], [6.258, 1.87, 20.56], [2.048, 1.866, 24.538], [0.336, 2.32, 18.346], [6.138, 7.125, 24.11], [6.144, 5.252, 20.898], [1.144, 8.894, 20.652], [4.855, 6.862, 20.375], [7.634, 5.257, 19.58], [1.69, 5.902, 16.629], [3.477, 1.87, 23.006], [7.288, 1.876, 24.548], [7.61, 0.126, 22.732], [4.965, 3.616, 20.295], [7.286, 8.876, 24.544], [3.476, 5.372, 23.006], [5.04, 0.269, 20.46], [2.358, 7.12, 22.719], [8.728, 8.876, 23.024], [1.155, 10.386, 18.614], [4.204, 2.736, 18.471], [2.042, 3.916, 18.867], [4.885, 0.123, 22.525], [10.106, 1.867, 24.494], [10.136, 0.113, 22.539], [0.069, 7.075, 20.515], [8.352, 4.605, 16.108], [3.041, 4.837, 17.542], [7.253, 8.437, 17.033], [9.024, 3.77, 19.415], [0.545, 7.292, 17.217], [9.573, 6.466, 15.932], [8.491, 8.108, 15.395], [7.59, 5.706, 17.622], [5.093, 1.829, 15.004], [5.33, 2.468, 16.823], [6.707, 7.176, 19.381], [2.516, 1.066, 16.773], [7.003, 2.583, 13.288], [10.361, 1.172, 16.058], [9.045, 8.837, 20.83], [8.472, 2.667, 17.163], [3.481, 3.66, 16.293], [1.976, 8.63, 16.992], [4.33, 7.826, 18.498], [0.13, 5.915, 13.468], [4.488, 6.138, 15.998], [7.225, 8.674, 13.996], [7.986, 8.805, 18.99], [1.229, 10.386, 16.296], [9.975, 8.232, 13.761], [6.886, 6.241, 15.355], [3.361, 5.572, 10.063]]}, "structure_after_r2SCAN": {"cell_angstrom": [10.5, 10.5, 30.0], "elements": "Si O O O O O Si O O O O O Si Si O Si O O O Si O O O Si O Si Si Si O O Si Si O Si Si Si O O O Si Si O Si O O Si O O O O O Si O Si O O O O Si O Si O Si O O O O O O O O O O O O O O O Hf Hf O O O O O Hf Hf Hf Hf O O O O O O O Hf O Hf Hf O Hf O Hf Hf O O O O O Hf O O O O O O Hf O O O Hf O O Hf Hf O Hf O O Hf O Hf Hf O Hf O O O O O O Hf Hf Nb O O Nb O Sn O O Nb O O O O O O O O O Sn O O Sn Nb O O Sn", "tags": "11011111001111111000010010000111011000100000100000101010101000101110011111122212122121211121221121222221222111211212211212111112221221221112221111111111111111111111111111", "positions_angstrom": [[0.276, 1.611, 11.942], [6.731, 3.457, 16.157], [5.498, 1.942, 8.021], [5.558, 8.632, 12.047], [10.405, 0.2, 12.644], [5.051, 6.476, 10.432], [0.598, 9.337, 13.194], [1.398, 8.766, 11.925], [8.62, 5.064, 6.922], [3.021, 6.167, 8.228], [1.881, 1.899, 12.064], [7.904, 4.238, 11.465], [4.991, 8.108, 10.629], [8.358, 3.429, 12.794], [9.908, 5.935, 11.497], [5.586, 5.56, 14.693], [7.497, 6.847, 11.901], [2.45, 4.68, 6.018], [6.457, 4.384, 8.25], [3.416, 8.642, 6.482], [3.221, 0.674, 7.661], [8.228, 5.907, 9.462], [1.993, 8.897, 7.278], [6.089, 3.212, 7.199], [5.031, 5.152, 18.497], [8.752, 9.887, 7.544], [2.376, 6.126, 6.713], [6.188, 8.374, 8.033], [5.011, 3.895, 6.196], [3.458, 8.579, 10.334], [1.982, 7.963, 10.681], [5.585, 2.551, 13.654], [9.232, 0.253, 6.244], [8.372, 5.76, 11.068], [10.387, 2.31, 16.902], [0.744, 7.982, 7.805], [3.233, 3.182, 8.014], [9.786, 8.64, 7.716], [0.998, 7.902, 9.408], [7.53, 5.58, 8.037], [8.826, 3.444, 6.823], [0.48, 1.343, 7.861], [0.002, 1.269, 6.302], [3.533, 9.895, 5.452], [2.189, 6.428, 11.18], [3.462, 3.5, 6.415], [7.404, 2.807, 6.351], [4.726, 8.61, 7.416], [8.807, 0.345, 8.863], [3.287, 2.171, 5.508], [5.334, 4.129, 13.995], [3.953, 1.818, 8.563], [9.805, 2.697, 12.625], [2.821, 0.724, 6.055], [1.624, 9.725, 14.408], [9.991, 2.781, 5.895], [3.249, 3.87, 10.988], [9.069, 2.975, 8.365], [6.52, 7.652, 12.919], [6.768, 6.92, 7.615], [9.789, 1.638, 8.922], [0.836, 6.633, 6.875], [3.33, 2.335, 11.457], [7.237, 9.408, 7.37], [3.734, 1.503, 10.109], [10.428, 1.726, 10.372], [4.514, 2.127, 12.516], [3.229, 7.18, 5.801], [1.272, 0.677, 5.541], [5.392, 6.65, 13.534], [8.69, 4.485, 13.973], [6.065, 8.709, 9.586], [1.115, 4.977, 20.618], [9.313, 5.472, 20.917], [9.435, 1.468, 20.828], [10.46, 5.068, 24.471], [2.402, 5.074, 24.51], [7.97, 3.326, 22.702], [2.718, 1.452, 18.831], [1.254, -0.182, 24.091], [6.642, 0.953, 17.64], [10.497, 3.318, 22.514], [2.404, 8.567, 24.51], [1.816, 6.795, 18.872], [5.204, 5.08, 24.452], [10.691, -0.215, 20.313], [3.835, 8.572, 22.976], [0.452, 3.103, 20.386], [6.199, 6.582, 17.306], [6.798, 9.418, 19.83], [5.206, 1.579, 24.454], [4.185, 8.463, 20.826], [10.496, 6.82, 22.514], [5.245, 6.824, 22.494], [9.874, 7.135, 18.62], [10.368, 8.695, 16.413], [9.088, 5.076, 22.998], [3.992, 5.076, 20.867], [9.087, 1.576, 22.998], [1.255, 6.82, 24.093], [7.973, 6.828, 22.703], [6.495, -0.172, 24.086], [5.204, 8.577, 24.45], [2.91, 8.609, 19.061], [1.256, 3.319, 24.093], [2.716, -0.18, 22.692], [5.244, 3.323, 22.498], [3.995, -0.176, 18.948], [10.55, 3.655, 16.034], [4.025, 1.688, 20.818], [6.497, 3.327, 24.085], [6.851, 3.354, 18.943], [9.21, -0.152, 18.822], [7.644, 5.077, 24.515], [1.515, 1.385, 20.548], [2.719, 3.323, 22.696], [10.46, 8.576, 24.47], [8.101, 1.686, 19.096], [6.579, 1.57, 20.514], [2.406, 1.569, 24.51], [0.735, 2.215, 18.288], [6.497, 6.827, 24.083], [6.47, 4.997, 20.89], [1.487, 8.639, 20.628], [5.205, 6.628, 20.344], [7.932, 4.954, 19.523], [1.922, 5.613, 16.609], [3.836, 1.572, 22.978], [7.647, 1.579, 24.52], [7.969, -0.171, 22.704], [5.289, 3.313, 20.286], [7.644, 8.579, 24.516], [3.835, 5.075, 22.978], [5.341, -0.033, 20.438], [2.716, 6.823, 22.691], [9.087, 8.578, 22.997], [1.447, 10.135, 18.572], [4.58, 2.395, 18.447], [2.599, 3.662, 18.891], [5.243, -0.174, 22.497], [10.464, 1.569, 24.467], [10.495, -0.184, 22.511], [0.405, 6.89, 20.459], [8.63, 4.366, 16.009], [3.385, 4.673, 17.462], [7.572, 8.178, 17.01], [9.297, 3.457, 19.397], [0.789, 7.042, 17.162], [9.806, 6.276, 15.897], [8.768, 7.941, 15.327], [7.89, 5.401, 17.584], [5.337, 1.548, 14.914], [5.622, 2.155, 16.716], [7.041, 6.902, 19.341], [2.843, 0.798, 16.747], [7.14, 2.412, 13.164], [10.66, 0.924, 16.091], [9.389, 8.51, 20.774], [8.791, 2.421, 17.181], [3.812, 3.389, 16.323], [2.256, 8.352, 16.946], [4.63, 7.543, 18.47], [0.422, 5.8, 13.196], [4.674, 5.896, 16.02], [7.347, 8.45, 14.06], [8.298, 8.546, 18.94], [1.526, 10.135, 16.27], [10.1, 8.145, 13.702], [7.038, 5.982, 15.378], [3.443, 5.481, 10.004]]}, "run_times": ["melt and quench of 2 cells with the learned potential PET-MAD, 64 runs (170 atoms): 2,131 to 8,545 s each on 4 vCPUs (AMD EPYC, Intel Xeon).", "r²SCAN relaxation, 128 runs (170 atoms): 104 to 881 s each on 16 vCPUs (AMD EPYC, Intel Xeon).", "HSE06 single point, 3 runs (170 atoms): 659 to 1,040 s each on 16 vCPUs (AMD EPYC, Intel Xeon)."]}